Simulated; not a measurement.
{"formula": "KBaUBr6", "space_group": "P-31c", "property": "Bader charges", "method": {"name": "r²SCAN+U (U = 1 eV on uranium), with Bader's analysis of the density", "program": "our DFT code", "known_error": "In our tests on over 100 crystals, our DFT code's and VASP's mean charges of an element differed by 0.01 e in the median, and by about 0.3 e at most, in perchlorates, where our DFT code's match a calculation with all the electrons."}, "notes": ["A Bader charge is not an oxidation state: in a salt it's usually smaller, and in an alloy it also counts how the atoms share the space.", "Our own script averages the atoms' charges, and gives any maximum of the density on a bond between two like atoms of a non-metal or metalloid to those atoms.", "The values leave out spin–orbit coupling.", "The remaining notes are on the crystal's structure and ground state.", "The ground state's moments on uranium are the spins alone, without the orbital moments that spin–orbit coupling brings. The real moments on uranium, and their order, may be quite different, or they may vanish.", "In our tests on UO₂, CeO₂ and CeF₃, the gap in r²SCAN+U was about 1 to 3 eV too narrow (against the measured gaps in Chen and Kaltsoyannis, J. Phys. Chem. C 126, 11426, 2022; Lukens et al., Chemical Science, 2023; and Itoh et al., Journal of Luminescence, 2009).", "With spin–orbit coupling a gap in r²SCAN+U is usually too narrow, so it needn't be nearer the real one than the gap without.", "r²SCAN+U can choose the wrong magnetic order, or give one to a crystal that really has none."], "caution": "The crystal's structure or ground state is in some doubt; see the notes after the results.", "values": {"mean_charges_e": {"K": 0.87, "Ba": 1.58, "U": 2.03, "Br": -0.75}, "mean_basin_volumes_Å3": {"K": 23.6, "Ba": 29.2, "U": 22.9, "Br": 46.5}}, "structure": {"cell": {"a": 8.055, "c": 13.403}, "sites": [["K", "2b", 0, 0, 0], ["Ba", "2c", "1/3", "2/3", 0.25], ["U", "2d", "2/3", "1/3", 0.25], ["Br", "12i", 0.0282, 0.3698, 0.6272]], "relaxed_in": "r²SCAN+U (U = 1 eV on uranium)", "starting_structure": "a calculated one from the Alexandria database"}, "ground_state": {"method": "r²SCAN+U", "program": "our DFT code", "energy_above_hull_meV_per_atom": 56, "magnetic_order": "ferromagnetic", "kind_of_order_is_decided_in_this_method": false}, "notes_on_the_results": {"notes": ["The basins leave out 6% of the cell, where the density is under 0.001 electrons per bohr³.", "The remaining notes are on the crystal's structure and ground state.", "The magnetic order is undecided, since the lowest states are too close to rank with confidence. The spins lie 8.1 Å or more apart and hardly couple, so they would be paramagnetic at all but the lowest temperatures."]}, "run_times": {"this_property": ["Our DFT code, r²SCAN+U single point with Bader charges (18 atoms, 75 k-points, spin-polarised): 35 s on 16 vCPUs (AMD EPYC)."]}}